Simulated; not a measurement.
{"step": "Rh(acac)(cod)* → Rh(CH3C(O)CHC(CH2)O)(cod)* + H*", "covered_by": "NH*, 9 in the cell, or 5.7 a nm²", "abbreviations": {"acac": "acetylacetonate, C5H7O2", "cod": "1,5-cyclooctadiene, C8H12"}, "face": "Rh(111)", "about": "Part of a network of reactions for the thermal atomic layer deposition of Rh on itself. The slab was cut from the crystal at rev-vdW-DF2's lattice (a = 3.811 Å), and is 6.6 Å thick, with its lowest 50% of atoms held. In rev-vdW-DF2's tests of this slab with Cl, CO and an adatom, a finer k-mesh than the energies' moved an energy of adsorption by up to 0.01 eV (0.6%), a wider cell (where the site was the same) by 0.04 eV (2.1%), and more held layers by 0.06 eV (3.0%), where the percentages are of those energies' mean size. The clean slab has no moment in rev-vdW-DF2, but r²SCAN+rVV10 has a magnetic state that is 3 meV an atom lower, which isn't used.", "method": "Plane-wave PAW DFT in our DFT code. rev-vdW-DF2 made the structures and vibrations, from starts that learned potentials proposed, and r²SCAN+rVV10, optB88-vdW and RPBE are single points on those structures. optB88-vdW is close kin to rev-vdW-DF2, so their agreement shows little. RPBE has no dispersion, so it binds large fragments too weakly, to the slab and to each other. A star marks what is adsorbed. Energies are electronic, with no zero-point energy unless they say so. PET-MAD ran with D3 dispersion. The slab is Rh100, with its lowest 50 atoms held, in a cell of 1.57 nm² by 27.5 Å, with a dipole correction. Its k-mesh is 2×2 shifted for structures and 3×3 for energies, which are extrapolated from a Gaussian smearing of 0.2 eV. Each energy had a search for lower electronic states. rev-vdW-DF2's also tested for a magnet, and the other methods have spin only where it found one. In a bond or a structure the slab's atoms are marked (s) and the layer's (l), and z is from the slab's highest atom under the layer alone. Atoms count as bonded within 1.22 times the sum of their covalent radii plus 0.1 Å, and hollows of different stacking aren't told apart. Wavenumbers are with the slab held still, so by the reduced mass the stretch of a bond to one of its atoms is too low, by up to about half where that atom is much the lighter. The layer is held still too, so the stretch of a heavy atom's bond to one of its light atoms can be several times too low. The layer's copies are spectators, and whatever the equation names is added to them. Every structure has that same count, which stay whole on the slab but are arranged anew, and its energy is taken against the layer alone, as its own search arranged it, which needn't be the lowest way. What is added can squeeze the spectators into the rest of a small cell, which can cost more than on a wide face at this coverage. Only a metal atom that is added, bare or in a complex, may bond to spectators, and not if one of its ligands is their like. Any other bond to one counts as another species, and so as another step. Whether such a layer would form, or last at a process's temperature, isn't tested here. Each reactant and product is at its lowest found, in a cell of its own with the whole layer. But Rh(acac)(cod)* was sought by landing the free molecule, so a lower form may lie behind a barrier. A path may pass through such a form, and the values still count from the given one.", "the_layer_alone_in_rev-vdW-DF2": {"copies_by_their_bonds": {"N to 3 Rh": 9}}, "search": "The learned potential PET-MAD began 18 scans and 40 guesses with the bonds half made, tried tops in 112 further arrangements of the spectators, and refined the lowest. DFT tried 3 of its lowest paths, and a lower one may exist. Moves between sites, of the spectators too, are taken to be faster than the step.", "known_errors": ["Against 15 barriers of small molecules on Ru, Rh, Ir and NiAl, derived from measurements (three are those of functionals that match molecular beams, one of them RPBE), the mean absolute error was 0.41 eV (46% of the mean size) in rev-vdW-DF2, 0.50 (55%) in r²SCAN+rVV10, 0.35 (39%) in optB88-vdW and 0.16 (18%) in RPBE. On average rev-vdW-DF2 put the 7 from the gas 0.56 eV (77%) too low, the 5 splittings on the surface 0.29 eV (31%) too low and the 3 recombinations 0.28 eV (22%) too high. In rev-vdW-DF2, 29 differences between them of over 0.2 eV (0.87 on average) were 58% off, and 86% had the right sign. So rev-vdW-DF2 missed our pass mark (0.2 eV and 25%, with differences under 50% off and 85% right in sign). RPBE met it. Trends between faces are barely tested. No measured case had a halogen, a precursor or a large ligand, or was on Mo or a silicide.", "In all 26 whole reactions that were checked against tabulated enthalpies (of metal halides, carbonyls and RuO₄), all four methods put the way from the gaseous precursor to the film too far uphill, by a mean 1.6 to 1.9 eV a molecule (47% to 57% of the mean size). Their spread doesn't show this error, and how it's shared among the steps is unknown.", "That check is of clean faces. Among spectators only two values were checked, water's binding among O on Ru and CO's barrier to burning among O on Rh (with 0.44 of a layer, against the measured 0.5), and the mean absolute error was 0.18 eV (20% of the mean size) in rev-vdW-DF2, 0.33 (37%) in r²SCAN+rVV10, 0.18 (21%) in optB88-vdW and 0.27 (30%) in RPBE. These are too few for a pass.", "A lower arrangement may exist. A fragment that is no step's reactant has seldom had such a start.", "Of 161 random states and tops on covered faces, a search twice as long from another seed found one lower by over 0.1 eV for 29 (18%), by 1.12 eV at most, and only a higher one for 25. It found one for 1 of the 2 that had none.", "In 14 random cases with no spin in the narrower cells, VASP's r²SCAN+rVV10 gave the saddles' heights over their two ends within 0.008 eV of this program's on average (1.0% of their mean size), and 0.04 eV at worst."], "outcome": "The top is a saddle that was converged on DFT's forces, with a negative curvature along its mode. DFT relaxations from its two sides gave the structures before and after it. Those could stop at 0.05 eV/Å, so either may be a shelf and no true minimum.", "top_above_the_reactants_eV": {"covered": {"rev-vdW-DF2": 1.31, "r²SCAN+rVV10": 0.87, "optB88-vdW": 1.63, "RPBE": 3.2, "range": "2.33 eV, 133% of their mean size (0.76 eV without RPBE)"}, "clean": {"rev-vdW-DF2": 0.44, "r²SCAN+rVV10": 0.38, "optB88-vdW": 0.55, "RPBE": 0.55}}, "top_above_the_free_molecule_eV": {"covered": {"rev-vdW-DF2": 0.02, "r²SCAN+rVV10": -0.7, "optB88-vdW": 0.04, "RPBE": 3.69, "range": "4.39 eV, 395% of their mean size (0.74 eV without RPBE)", "signs": "differ"}, "clean": {"rev-vdW-DF2": -2.24, "r²SCAN+rVV10": -2.99, "optB88-vdW": -2.2, "RPBE": 1.06}}, "rise_of_the_top_from_the_clean_face_eV": {"rev-vdW-DF2": 2.27, "r²SCAN+rVV10": 2.29, "optB88-vdW": 2.23, "RPBE": 2.63, "range": "0.40 eV, 17% of their mean size (0.06 eV without RPBE)", "signs": "agree"}, "rates": {"about": "By transition-state theory, at kT/h over the highest in free energy of the top and the two sides, with no tunnelling, diffusion or count of equivalent paths. Where two fragments meet, a constant is per site, and is to be multiplied by both coverages. The adsorbate's atoms vibrate harmonically on a rigid slab, with imaginary modes and those under 50 cm⁻¹ raised to that, which understates the entropy of what is loosely bound. They leave out the layer's own vibrations and the entropy of its arrangements. The products apart have no energy here, so no rise to them is counted.", "°C": [200, 300, 400], "forward": {"rev-vdW-DF2_zero_point_change_to_the_top_eV": -0.19, "rev-vdW-DF2_prefactor_over_the_top_at_300_°C_per_s": "4.4e+10", "log10_rate_constant_per_s": {"rev-vdW-DF2": [-1.3, 0.8, 2.3], "r²SCAN+rVV10": [3.4, 4.7, 5.6], "optB88-vdW": [-4.7, -2.0, -0.1], "RPBE": [-21.4, -15.8, -11.8], "range": [24.8, 20.5, 17.4], "range_without_RPBE": [8.1, 6.7, 5.7]}}, "from_the_gas": {"about": "Of an ideal gas that is trapped at every collision, and then either leaves or takes this step, on 15 sites a nm². It assumes a free way to where the path begins, which may be a ready hole in the layer, so the real chance may be orders of magnitude lower.", "collisions_per_site_and_s_at_10_Pa": [4600.0, 4200.0, 3800.0], "log10_chance_per_collision_if_the_way_in_is_free": {"rev-vdW-DF2": [-6.8, -6.9, -7.0], "r²SCAN+rVV10": [0.0, -0.7, -1.6], "optB88-vdW": [-6.9, -7.1, -7.1], "RPBE": [-45.8, -39.1, -34.4], "range": [45.8, 38.4, 32.8], "range_without_RPBE": [6.9, 6.4, 5.5]}}}, "in_rev-vdW-DF2": {"apart": {"Rh(acac)(cod)*": "it lies clear of the slab"}, "along_the_path": {"before": {"eV_against_the_top_on_the_structures_mesh": -0.78, "parting_C11–H13_Å": 1.11, "bonded": "C to 1 Rh (×3); O to 1 Rh (×2)"}, "top": {"eV_against_the_top_on_the_structures_mesh": 0.0, "parting_C11–H13_Å": 1.5, "bonded": "C to 1 Rh (×4); O to 1 Rh (×2); H to 1 Rh"}, "after": {"eV_against_the_top_on_the_structures_mesh": -0.44, "parting_C11–H13_Å": 2.23, "bonded": "C to 1 Rh (×4); O to 1 Rh (×2); H to 3 Rh"}}, "at_the_top": {"bonds_to_the_slab_Å": {"C6–Rh(s)": [2.23], "O7–Rh(s)": [2.11], "C8–Rh(s)": [2.15], "C10–Rh(s)": [2.27], "C11–Rh(s)": [2.27], "H13–Rh(s)": [1.65], "O15–Rh(s)": [2.16]}, "own_bonds_Å": {"C2–C6": 1.52, "Rh1–O7": 2.1, "C6–O7": 1.39, "C6–C8": 1.48, "C8–C10": 1.44, "C10–C11": 1.48, "Rh1–O15": 2.07, "C10–O15": 1.35, "Rh1–C16": 2.12, "Rh1–C18": 2.1, "C16–C18": 1.42, "C18–C20": 1.52, "C20–C23": 1.54, "Rh1–C26": 2.1, "C23–C26": 1.51, "Rh1–C28": 2.15, "C26–C28": 1.41, "C28–C30": 1.52, "C16–C33": 1.51, "C30–C33": 1.54}, "bader_charge_e": -0.58, "bader_charges_e": {"Rh1": 0.66, "C2": 0.03, "C6": 0.47, "O7": -1.01, "C8": -0.08, "C10": 0.53, "C11": -0.11, "O15": -1.04, "C16": -0.09, "C18": -0.07, "C20": 0.05, "C23": 0.06, "C26": -0.07, "C28": -0.1, "C30": 0.05, "C33": 0.03}, "work_function_eV": {"the_layer_alone": 3.68, "with_it": 3.3}, "wavenumbers_cm-1": "959i 49 57 69 77 88 104 134 169 174 180 202 240 254 257 271 272 296 326 336 360 377 384 395 420 446 459 486 490 501 543 560 575 618 676 678 688 760 780 792 806 824 826 844 850 862 869 879 932 948 954 963 981 992 997 1004 1052 1058 1062 1074 1138 1158 1165 1170 1180 1197 1211 1227 1254 1278 1284 1311 1315 1324 1342 1361 1364 1392 1410 1412 1422 1427 1433 1448 1456 1465 1748 2848 2876 2887 2896 2914 2915 2945 2949 2952 2973 2980 2994 2999 3011 3013 3018 3034 3051", "to_the_nearest_spectators_Å": ["H29–H(l) 2.09", "H17–H(l) 2.20", "H9–N(l) 2.53"], "structure_Å": "Rh1 0.00 0.00 2.70; C2 -3.96 -0.44 2.99; H3 -4.11 -1.51 2.78; H4 -3.51 -0.34 4.00; H5 -4.93 0.06 2.99; C6 -3.03 0.17 1.96; O7 -1.84 -0.54 1.85; C8 -2.89 1.64 2.00; H9 -3.75 2.17 2.40; C10 -1.67 2.40 1.94; C11 -1.60 3.87 2.10; H12 -2.56 4.38 2.24; H13 -0.43 4.26 1.23; H14 -0.90 4.15 2.90; O15 -0.41 1.88 1.94; C16 1.96 0.58 3.28; H17 2.26 1.37 2.58; C18 1.02 0.91 4.30; H19 0.65 1.94 4.32; C20 0.92 0.14 5.61; H21 0.69 0.84 6.43; H22 1.89 -0.31 5.85; C23 -0.17 -0.94 5.53; H24 0.02 -1.75 6.26; H25 -1.14 -0.50 5.81; C26 -0.32 -1.51 4.13; H27 -1.31 -1.92 3.91; C28 0.75 -1.92 3.30; H29 0.53 -2.62 2.49; C30 2.21 -1.91 3.73; H31 2.73 -2.74 3.20; H32 2.29 -2.13 4.81; C33 2.91 -0.59 3.37; H34 3.74 -0.37 4.08; H35 3.37 -0.70 2.37; Rh(s) -3.96 -0.19 -0.04; Rh(s) -1.34 -0.27 -0.18; Rh(s) -2.67 2.12 -0.08; Rh(s) -1.40 4.42 -0.10; Rh(s) -0.02 2.05 -0.18; H(l) -1.44 -3.19 2.11; H(l) 2.69 3.49 2.19; N(l) -5.46 3.55 1.15"}}, "notes": ["Rh(acac)(cod)* is bound differently on the clean face (Rh to 2 Rh; C to 1 Rh (×3); O to 1 Rh (×2)), so the two faces' values are of unlike states.", "In RPBE the reactant lies above the free molecule at this structure, so barriers and rates from that state mean little there."], "doubts": ["The barrier to getting through the layer from the gas has no estimate here, and may be what limits this step."], "run_times": ["a search for a fragment's layers with the learned potential PET-MAD (162 atoms): 2,649 s on 16 vCPUs (AMD EPYC).", "anneals by molecular dynamics, and relaxations with a learned potential, and not DFT (118 atoms): 111 s on one shared H100.", "relaxations with a learned potential, and not DFT (118 atoms): 1 s on one shared H100.", "rev-vdW-DF2 relaxation of a slab in our DFT code, 4 runs (118 atoms): 83 to 121 s each on 16 vCPUs (AMD EPYC).", "rev-vdW-DF2 single point on a slab in our DFT code, with a search for lower electronic states, 3 runs (118 atoms): 78 to 1,152 s each on 16 vCPUs (AMD EPYC).", "a search for a fragment's poses with the learned potential PET-MAD (135 atoms): 2,110 s on 16 vCPUs (AMD EPYC).", "a search for a step's saddles with the learned potential PET-MAD, 2 runs (135 to 153 atoms): 1,752 to 1,804 s each on 16 vCPUs (AMD EPYC).", "a search for a fragment's poses among spectators with the learned potential PET-MAD (153 atoms): 1,840 s on 16 vCPUs (AMD EPYC).", "rev-vdW-DF2 search for a saddle and its ends in our DFT code, with the learned potential PET-MAD choosing the steps (153 atoms): 2,901 s on 16 vCPUs (Intel Xeon).", "r²SCAN+rVV10 single point on a slab in our DFT code, with a search for lower electronic states, 2 runs (118 to 153 atoms): 411 to 463 s each on 16 vCPUs (AMD EPYC).", "optB88-vdW single point on a slab in our DFT code, with a search for lower electronic states, 2 runs (118 to 153 atoms): 148 to 181 s each on 16 vCPUs (AMD EPYC).", "RPBE single point on a slab in our DFT code, with a search for lower electronic states, 2 runs (118 to 153 atoms): 116 to 162 s each on 16 vCPUs (AMD EPYC, Intel Xeon).", "a run of our DFT code that needed more memory (153 atoms): 1,313 s on 16 vCPUs (Intel Xeon).", "rev-vdW-DF2 single point on a slab in our DFT code, with a search for lower electronic states (153 atoms): 505 s on 32 vCPUs (AMD EPYC).", "rev-vdW-DF2 force constants of an adsorbate by finite differences in our DFT code, 6 runs (153 atoms): 1,714 to 5,904 s each on 16 vCPUs (AMD EPYC, Intel Xeon)."]}